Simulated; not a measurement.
{"formula": "Sc2Zr8O19", "space_group": "P-4m2", "property": "Seebeck coefficient against doping and temperature", "of": {"carriers": "electrons"}, "method": {"name": "Boltzmann equation at a constant relaxation time, on r²SCAN's bands with spin–orbit coupling", "program": "The DFT code and BoltzTraP2 26.3.1", "known_error": "In our only tests with gaps over 1 eV in r²SCAN, on three oxides and TiCoSb, whose gaps reach 2.2 eV, it fell short of all 14 measured coefficients, typically by a third. Our checks add no k-points between the lines that a note describes, so a value can occasionally be off by several times what they show, above all where many bands cross near an edge, as in a supercell."}, "notes": ["Each mass is that of one parabolic band with as many electrons and the same conductivity or Seebeck coefficient.", "While one sign of carrier conducts, the coefficient depends on how the relaxation time changes with energy, and not on its length. The second set of values has scattering in proportion to the density of states, which in doped crystals missed measurements by more, nearly always falling short, and sometimes had the wrong sign.", "The highest power factor is sought among the dopings of 10¹⁷ to 10²¹ per cm³ that give the coefficient the carriers' own sign, and leave the Fermi level within 0.5 eV of the gap.", "Doping only moves the Fermi level in the static crystal's bands, which is crude at 10²¹ per cm³. Phonon drag and polarons are left out, and whether the crystal can be so doped or so heated isn't calculated.", "The remaining notes are on the crystal's structure and ground state.", "The gap in r²SCAN is typically 20 to 30% too narrow, by our tests."], "caution": "Some of these results are doubtful; see the notes after them.", "structure": {"cell": {"a": 3.597, "c": 25.477}, "sites": [["Sc", "2g", 0, 0.5, 0.4479], ["Zr", "2g", 0, 0.5, 0.05], ["Zr", "2g", 0, 0.5, 0.2519], ["Zr", "2g", 0, 0.5, 0.6458], ["Zr", "2g", 0, 0.5, 0.8495], ["O", "1a", 0, 0, 0], ["O", "1b", 0.5, 0.5, 0], ["O", "1c", 0.5, 0.5, 0.5], ["O", "2e", 0, 0, 0.1048], ["O", "2e", 0, 0, 0.2091], ["O", "2e", 0, 0, 0.313], ["O", "2e", 0, 0, 0.4172], ["O", "2f", 0.5, 0.5, 0.0962], ["O", "2f", 0.5, 0.5, 0.1939], ["O", "2f", 0.5, 0.5, 0.2934], ["O", "2f", 0.5, 0.5, 0.3942]], "relaxed_in": "r²SCAN", "starting_structure": "a calculated one from the Alexandria database"}, "values": {"net_doping_per_cm3": [1e+18, 1e+19, 1e+20, 1e+21], "seebeck_coefficient_microvolt_per_K": {"300 K": [-463, -264, -78, null], "600 K": [-522, -324, -129, null], "900 K": [-557, -359, -162, null]}, "seebeck_coefficient_with_scattering_by_density_of_states_microvolt_per_K": {"300 K": [-461, -262, -76, null], "600 K": [-519, -320, -124, null], "900 K": [-551, -352, -154, null]}, "seebeck_coefficient_by_axis_microvolt_per_K": {"a": {"300 K": [-463, -264, -78, null], "600 K": [-522, -324, -129, null], "900 K": [-557, -359, -162, null]}, "c": {"300 K": [null, null, null, null], "600 K": [null, null, null, null], "900 K": [null, null, null, null]}}, "conductivity_over_relaxation_time_1e18_per_ohm_m_s": {"300 K": [0.027, 0.27, 2.6, null], "600 K": [0.026, 0.26, 2.6, null], "900 K": [0.026, 0.26, 2.5, null]}, "conductivity_over_relaxation_time_by_axis_1e18_per_ohm_m_s": {"a": {"300 K": [0.04, 0.4, 3.9, null], "600 K": [0.039, 0.39, 3.8, null], "900 K": [0.038, 0.38, 3.8, null]}, "c": {"300 K": [null, null, null, null], "600 K": [null, null, null, null], "900 K": [null, null, null, null]}}, "fermi_level_above_the_conduction_band_bottom_eV": {"300 K": [-0.09, -0.02, 0.09, null], "600 K": [-0.21, -0.09, 0.08, null], "900 K": [-0.35, -0.17, 0.05, null]}, "conductivity_mass_in_electron_masses": {"300 K": [1.1, 1.1, 1.1, null], "600 K": [1.1, 1.1, 1.1, null], "900 K": [1.1, 1.1, 1.1, null]}, "seebeck_mass_in_electron_masses": {"300 K": [0.79, 0.76, 0.58, null], "600 K": [0.63, 0.62, 0.53, null], "900 K": [0.55, 0.54, 0.49, null]}, "highest_power_factor_over_relaxation_time_1e10_W_per_m_K2_s": {"300 K": 2.3, "600 K": 4.5, "900 K": 6.6}, "doping_at_that_power_factor_per_cm3": {"300 K": 3e+19, "600 K": 6e+19, "900 K": 9e+19}, "seebeck_coefficient_at_that_power_factor_microvolt_per_K": {"300 K": -170, "600 K": -170, "900 K": -169}, "gap_of_these_bands_eV": 3.05}, "ground_state": {"method": "r²SCAN", "program": "dft", "energy_above_hull_meV_per_atom": 77, "magnetic_order": "none"}, "notes_on_the_results": {"notes": ["The bands have a gap of 3.05 eV, against a gap of 3.05 eV without spin–orbit coupling.", "The sums count the calculated bands' states within 1.2 eV of the band edges, with BoltzTraP2's limit on the Fermi function's argument (fd._FD_XMAX) set to 60. For the second set, our script finds the mean squared velocity at each energy in bins of 0.005 meV, on up to eight randomly shifted k-meshes.", "BoltzTraP2 interpolated the bands from 423 k-points that symmetry leaves distinct, and misses further points near the edges by about 3 meV. The crystal's lattice planes lie up to 25.5 Å apart, so each k-point near a band edge was put on a line of 16 across the zone, at right angles to those planes. As a check, the sums were repeated with lines of half as many, and with a Fourier series that is smoother from one line to the next, each time with other random shifts. That changes the given tables of Seebeck coefficients and conductivities by 4% or less, with a coefficient's size taken as at least 86 μV/K and at most 500. Any that it changes by over 5%, or doesn't give, is null, as is an axis's coefficient wherever its conductivity is. So is any mass or power factor that rests on one, or itself changes by over 10%, or whose best doping isn't settled.", "A Seebeck coefficient is also null where the Fermi level would lie over 0.5 eV beyond the gap, which wasn't calculated.", "The values without an axis are for grains of all orientations side by side. It can conduct under 5% as well along c as it does at best, so the coefficient there is of little use."]}, "run_times": {"this_property": ["r²SCAN+SOC single point with band energies, 3 runs (29 atoms, 49 k-points): from 31 s (bands at 25 k-points) to 54 s (bands at 62 k-points) on 16 vCPUs (AMD EPYC), summing to 2.0 min.", "r²SCAN+SOC single point with band energies, 3 runs (29 atoms, 49 k-points): from 4.6 min (bands at 121 k-points) to 6.3 min (bands at 120 k-points) on 16 vCPUs (Intel Xeon), summing to 16 min.", "BoltzTraP2, band interpolation and Boltzmann transport, 3 runs (29 atoms, 40 bands): from 49 s (235 irreducible k-points) to 2.6 min (423 irreducible k-points) on 4 vCPUs (AMD EPYC), summing to 5.9 min.", "Together these used 5.3 vCPU-hours."]}}